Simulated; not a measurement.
{"formula": "CaCrB3O7", "space_group": "Cmme", "property": "effective masses", "method": {"name": "r²SCAN+U without spin–orbit coupling or phonons, as the bare bands' conductivity masses, averaged over each edge's carriers at 300 K", "program": "The DFT code and BoltzTraP2 26.3.1"}, "notes": ["A carrier's mass is the harmonic mean over directions.", "The distance to the next band is the least at one k-point, among the states within 0.1 eV of the edge.", "A density-of-states mass is that of one band with both spins which would hold as many carriers.", "The moments are held in their order, which a real crystal may have lost at 300 K. Another order, even of nearly the same energy, can halve or double a heavy mass.", "Values are capped at 50 mₑ. A heavier mass is only rough, and the interpolation's noise can make it far too light.", "These masses can depend strongly on the U, and with the same U two codes differed by a quarter in one of our tests. Real carriers in such a crystal may hop as small polarons, which are left out.", "Coordinates of k are in the reciprocal axes of the conventional cell.", "The remaining notes are on the crystal's structure and ground state.", "In our tests on oxides, the gap in r²SCAN with a U missed measured ones by 0.5 eV on average, and was about as often too wide as too narrow.", "r²SCAN+U can choose the wrong magnetic order, or give one to a crystal that really has none."], "caution": "Some of these results are doubtful; see the notes after them.", "structure": {"cell": {"a": 7.925, "b": 11.839, "c": 4.483}, "sites": [["Ca", "4e", 0.25, 0.25, 0], ["Cr", "4c", 0, 0, 0], ["B", "4b", 0.25, 0, 0.5], ["B", "8m", 0, 0.1386, 0.4568], ["O", "4g", 0, 0.25, 0.3229], ["O", "8m", 0, 0.1373, 0.7671], ["O", "16o", 0.1476, 0.0742, 0.3075]], "relaxed_in": "r²SCAN+U (U = 1 eV on Cr)", "starting_structure": "a guess, made by putting other elements into another crystal's structure, and relaxing or resizing it with learned potentials"}, "values": {"electron_mass_mₑ": 2.0, "electron_masses_by_direction_mₑ": {"along c": 1.1, "along a": 1.7, "along b": "over 50"}, "electron_density_of_states_mass_mₑ": 2.2, "effective_density_of_conduction_states_at_300_K_per_cm3": 8.5e+19, "conduction_bottom_at": "Γ", "distance_to_the_next_conduction_band_of_its_spin_eV": 0.53, "distance_to_the_conduction_bottom_of_the_other_spin_eV": 0.83, "hole_mass_mₑ": 3.6, "hole_masses_by_direction_mₑ": {"along c": 2.9, "along a": 3.0, "along b": 6.4}, "hole_density_of_states_mass_mₑ": 2.0, "effective_density_of_valence_states_at_300_K_per_cm3": 7.2e+19, "valence_top_at": "zone-boundary point k = (0, 1, 0)", "distance_to_the_next_valence_band_of_its_spin_eV": 0.08, "distance_to_the_valence_top_of_the_other_spin_eV": 1.15}, "ground_state": {"method": "r²SCAN+U", "program": "dft", "energy_above_hull_meV_per_atom": 0, "magnetic_order": "ferromagnetic", "kind_of_order_is_decided_in_this_method": false}, "notes_on_the_results": {"notes": ["Electrons, whose edge lies at Γ: 1.15 mₑ along c, 1.69 along a and 110 along b, with a harmonic mean of 2.04. Their density-of-states mass, that of one band with both spins which would hold as many carriers as all their valleys do, is 2.25 mₑ. At the edge's own wavevector, the next band of its spin lies 0.76 eV higher. Among the states within 0.1 eV of the edge, that vertical distance falls to about 0.53 eV. The other spin's edge lies about 0.83 eV higher.", "The remaining notes are on the crystal's structure and ground state.", "The magnetic order is undecided, since the lowest states are too close to rank with confidence.", "The gap depends on the order: in r²SCAN+U and on the same k-points, another state, with opposed spins and no net moment, has a gap that is 0.41 eV wider."], "on_the_method": {"known_error": "We have no test on magnets or on bands as narrow as its holes', whose masses depend strongly on the functional and the U, and whose real carriers often hop as small polarons."}}, "run_times": {"this_property": ["r²SCAN+U single point with band energies, 5 runs (24 atoms, 250 k-points, spin-polarised): from 24 s (bands at 54 k-points) to 42 s (bands at 320 k-points) on 16 vCPUs (AMD EPYC), summing to 2.9 min.", "BoltzTraP2, band interpolation and Boltzmann transport (24 atoms, 6 bands, 562 irreducible k-points): 6 s on 4 vCPUs (AMD EPYC).", "Together these used 47 vCPU-minutes."]}}